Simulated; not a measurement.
{"formula": "GdRh4B4", "space_group": "P4_2/nmc", "property": "plasma frequency and Fermi velocity", "method": {"name": "r²SCAN", "program": "The DFT code and BoltzTraP2 26.3.1", "known_error": "In our tests on 28 metals, its plasma frequencies missed the measured ones by 13% in the median and were mostly too high, most of all in the magnets Fe and FeSn, at 1.7 and 2.6 times the measured."}, "notes": ["BoltzTraP2 interpolated the bands from 655 irreducible k-points. The sums over the Fermi surface are at 300 K, without spin–orbit coupling. The plasma frequency is Drude's, unscreened. All electrons are taken to have one mean free path λ, which isn't calculated. Correlations that make electrons heavier are left out.", "These are the figures of the magnetic order that is given, and can change much with that order.", "The remaining notes are on the crystal's structure and ground state.", "A real form can lie above another if it is made at high pressure or temperature. DFT can also misrank two forms, as r²SCAN puts rutile above anatase, and hcp Co above bcc.", "r²SCAN can choose the wrong magnetic order in a metal."], "caution": "The crystal's structure or ground state is in some doubt; see the notes after the results.", "structure": {"origin_choice": 2, "cell": {"a": 5.318, "c": 7.442}, "sites": [["Gd", "2a", 0.75, 0.25, 0.75], ["Rh", "8g", 0.25, 0.5016, 0.6053], ["B", "8g", 0.25, 0.0803, 0.9008]], "relaxed_in": "r²SCAN", "starting_structure": "a calculated one from the Materials Project"}, "values": {"plasma_frequency_eV": 3.54, "rms_fermi_velocity_1e5_m_per_s": 3.35, "resistivity_times_mean_free_path_1e-16_ohm_m2": 14.6, "lowest_plasma_frequency_eV": 2.96, "highest_plasma_frequency_eV": 3.8, "resistivity_times_mean_free_path_along_best_axis_1e-16_ohm_m2": 13.1, "resistivity_times_mean_free_path_along_worst_axis_1e-16_ohm_m2": 18.7}, "ground_state": {"method": "r²SCAN", "program": "dft", "energy_above_hull_meV_per_atom": 25, "magnetic_order": "antiferromagnetic", "kind_of_order_is_decided_in_this_method": false}, "notes_on_the_results": {"notes": ["The plasma frequency is 3.80 eV in the ab plane and 2.96 along c, with a root mean square of 3.54. On their own k-mesh, these sums have 0.50 states per eV and atom at the Fermi level.", "The resistivity times λ is 13.1 × 10⁻¹⁶ Ω m² in the ab plane and 18.7 along c, with a harmonic mean of 14.6.", "The remaining notes are on the crystal's structure and ground state.", "Another structure of this formula, one built by analogy with a form of GdIr₄B₄, in space group P4_2/n, lies 23 meV per atom below the crystal.", "The magnetic order is undecided, since the lowest states are too close to rank with confidence."]}, "run_times": {"this_property": ["r²SCAN single point with band energies, 8 runs (18 atoms, 512 k-points, spin-polarised): from 40 s (bands at 48 k-points) to 2.0 min (bands at 320 k-points) on 16 vCPUs (AMD EPYC), summing to 11 min.", "BoltzTraP2, band interpolation and Boltzmann transport, 4 runs (18 atoms, 12 bands): from 4 s (48 irreducible k-points) to 6 s (655 irreducible k-points) on 4 vCPUs (AMD EPYC), summing to 20 s.", "Together these used 3.0 vCPU-hours."]}}